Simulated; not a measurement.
{"material": "amorphous Si₀.₉La₀.₁O₁.₁₉N₀.₅₁ on 4H-SiC", "family": "amorphous insulators on GaN and silicon carbide", "design": {"channel": "4H-SiC", "host": "Si", "guest": "La", "share": 0.1, "nitrogen": 0.3}, "what": "one periodic stack of amorphous Si₀.₉La₀.₁O₁.₁₉N₀.₅₁ and 4H-SiC(0001), with two interfaces", "formula": "La4C120H24N24O56Si157", "method": "Quenched from the melt with the learned potential PET-MAD, and partly relaxed in r²SCAN with the channel's inner planes held. The barriers use this stack's line-up, HSE06 edges for the channel, and dielectric-dependent PBE0 edges for the vibrating glass. The channel is two mirrored halves, whose backs are capped with hydrogen and face each other across a gap.", "check_against_measurements": {"summary": "Barriers for holes were compared with 18 photoemission values from three groups, mostly of simple oxides on GaN. A change of insulator within one group's values was 0.63 eV off, against 1.03 eV for predicting no change, but among the metal oxides alone it was hardly better than predicting no change. Barriers for electrons failed the same check (1.6 eV off, no better than no change), and oxynitrides, the interface's own dipole and the other properties are unchecked.", "properties": {"barrier for holes": {"bar": "missed, with an error in a change of 0.63 eV, where 0.5 was allowed and predicting no change gives 1.03", "least_change_taken_as_resolved": "0.65 eV"}}, "failed": {"barrier for electrons": "an error in a change of 1.63 eV, against a bar of 0.50 and 1.60 for predicting no change"}}, "known_limit": "Against 12 measured cases on GaN and SiC, ten of this method's conduction edges were within about 0.8 eV, as often high as low. MgO's was about 3 eV too low, and that of an oxide of Al and Ti 1.5 eV too high. So a change in the barrier for electrons between insulators was no better than predicting none.", "caveats": ["By our own rule, a cell is partly crystallised if its cations' strongest Bragg peak is over half a perfect crystal's. Glassy ones have 0.15 to 0.4 of it, and some lie between.", "The hybrid's gaps of these glasses can miss those of real films by about 2 eV either way. Silica's is 9.9 eV against a measured 8.9 (Afanas'ev and Stesmans, 2000), and MgO's barriers on GaN are 2.3 eV for holes and 0.1 for electrons, against a measured 1.2 and 2.8 (Supardan and colleagues, 2019)."], "against_photoemission": "This very pair wasn't compared. In the check's SiO₂ on 4H-SiC, the insulator's conduction edge over the channel's valence edge is 0.13 eV above one group's measured value, and the barrier for holes is 0.88 eV above one group's measured value. Nitrogen moves the valence edge, and this design may miss by another amount.", "quench_ps": 13.8, "partly_crystallised": false, "strongest_bragg_peak_of_the_cations": 0.181, "barriers_ev": {"electrons": 2.618, "holes": 0.773}, "r2scan_gap_at_one_k_point_ev": 1.811, "largest_force_left_ev_angstrom": 0.083, "structure_from_learned_potential": {"lattice_angstrom": [[9.228, 5.328, 0.0], [-9.228, 5.328, 0.0], [0.0, 0.0, 46.193]], "sites_fractional": [["Si", 0.0024, 0.5091, 0.592], ["Si", 0.1636, 0.84, 0.593], ["Si", 0.0144, 0.0381, 0.5948], ["Si", 0.1547, 0.3181, 0.5922], ["Si", 0.328, 0.6629, 0.5945], ["Si", 0.3331, 0.1683, 0.5902], ["Si", 0.4953, 0.493, 0.5961], ["Si", 0.6762, 0.8475, 0.5967], ["Si", 0.5043, 0.012, 0.596], ["Si", 0.672, 0.3422, 0.5915], ["Si", 0.8382, 0.6749, 0.5952], ["Si", 0.8341, 0.1799, 0.5922], ["C", 0.1689, 0.6742, 0.5797], ["C", 0.3352, 0.0011, 0.5803], ["C", 0.1747, 0.172, 0.5753], ["C", 0.33, 0.4958, 0.5819], ["C", 0.5015, 0.8375, 0.5839], ["C", 0.5029, 0.3365, 0.5794], ["C", 0.6652, 0.6698, 0.5841], ["C", 0.8371, 0.0118, 0.5807], ["C", 0.6654, 0.1716, 0.5788], ["C", 0.837, 0.5104, 0.5788], ["C", 0.9996, 0.8471, 0.5812], ["C", 0.0016, 0.3413, 0.5785], ["Si", 0.167, 0.6678, 0.5387], ["Si", 0.3339, 0.9997, 0.5389], ["Si", 0.1671, 0.1666, 0.5366], ["Si", 0.3326, 0.4985, 0.5396], ["Si", 0.5004, 0.8344, 0.5402], ["Si", 0.5005, 0.3343, 0.5385], ["Si", 0.6661, 0.6671, 0.5403], ["Si", 0.8344, 0.0016, 0.5393], ["Si", 0.6659, 0.1669, 0.5384], ["Si", 0.8342, 0.5021, 0.5384], ["Si", 0.9996, 0.8366, 0.5396], ["Si", 0.0003, 0.3346, 0.5382], ["C", 0.1667, 0.5, 0.5252], ["C", 0.3333, 0.8333, 0.5252], ["C", 0.1667, 1.0, 0.5252], ["C", 0.3333, 0.3333, 0.5252], ["C", 0.5, 0.6667, 0.5252], ["C", 0.5, 0.1667, 0.5252], ["C", 0.6667, 0.5, 0.5252], ["C", 0.8333, 0.8333, 0.5252], ["C", 0.6667, 1.0, 0.5252], ["C", 0.8333, 0.3333, 0.5252], ["C", 0.0, 0.6667, 0.5252], ["C", 0.0, 0.1667, 0.5252], ["Si", 0.1667, 0.5, 0.4842], ["Si", 0.3333, 0.8333, 0.4842], ["Si", 0.1667, 1.0, 0.4842], ["Si", 0.3333, 0.3333, 0.4842], ["Si", 0.5, 0.6667, 0.4842], ["Si", 0.5, 0.1667, 0.4842], ["Si", 0.6667, 0.5, 0.4842], ["Si", 0.8333, 0.8333, 0.4842], ["Si", 0.6667, 1.0, 0.4842], ["Si", 0.8333, 0.3333, 0.4842], ["Si", 0.0, 0.6667, 0.4842], ["Si", 0.0, 0.1667, 0.4842], ["C", 0.1667, 0.6667, 0.4706], ["C", 0.3333, 0.0, 0.4706], ["C", 0.1667, 0.1667, 0.4706], ["C", 0.3333, 0.5, 0.4706], ["C", 0.5, 0.8333, 0.4706], ["C", 0.5, 0.3333, 0.4706], ["C", 0.6667, 0.6667, 0.4706], ["C", 0.8333, 0.0, 0.4706], ["C", 0.6667, 0.1667, 0.4706], ["C", 0.8333, 0.5, 0.4706], ["C", 0.0, 0.8333, 0.4706], ["C", 0.0, 0.3333, 0.4706], ["Si", 0.1667, 0.6667, 0.4297], ["Si", 0.3333, 0.0, 0.4297], ["Si", 0.1667, 0.1667, 0.4297], ["Si", 0.3333, 0.5, 0.4297], ["Si", 0.5, 0.8333, 0.4297], ["Si", 0.5, 0.3333, 0.4297], ["Si", 0.6667, 0.6667, 0.4297], ["Si", 0.8333, 0.0, 0.4297], ["Si", 0.6667, 0.1667, 0.4297], ["Si", 0.8333, 0.5, 0.4297], ["Si", 0.0, 0.8333, 0.4297], ["Si", 0.0, 0.3333, 0.4297], ["C", 1.0, 0.5, 0.4162], ["C", 0.1667, 0.8333, 0.4162], ["C", 0.0, 0.0, 0.4162], ["C", 0.1667, 0.3333, 0.4162], ["C", 0.3333, 0.6667, 0.4162], ["C", 0.3333, 0.1667, 0.4162], ["C", 0.5, 0.5, 0.4162], ["C", 0.6667, 0.8333, 0.4162], ["C", 0.5, 1.0, 0.4162], ["C", 0.6667, 0.3333, 0.4162], ["C", 0.8333, 0.6667, 0.4162], ["C", 0.8333, 0.1667, 0.4162], ["Si", 1.0, 0.5, 0.3752], ["Si", 0.1667, 0.8333, 0.3752], ["Si", 0.0, 0.0, 0.3752], ["Si", 0.1667, 0.3333, 0.3752], ["Si", 0.3333, 0.6667, 0.3752], ["Si", 0.3333, 0.1667, 0.3752], ["Si", 0.5, 0.5, 0.3752], ["Si", 0.6667, 0.8333, 0.3752], ["Si", 0.5, 1.0, 0.3752], ["Si", 0.6667, 0.3333, 0.3752], ["Si", 0.8333, 0.6667, 0.3752], ["Si", 0.8333, 0.1667, 0.3752], ["C", 0.1667, 0.6667, 0.3616], ["C", 0.3333, 0.0, 0.3616], ["C", 0.1667, 0.1667, 0.3616], ["C", 0.3333, 0.5, 0.3616], ["C", 0.5, 0.8333, 0.3616], ["C", 0.5, 0.3333, 0.3616], ["C", 0.6667, 0.6667, 0.3616], ["C", 0.8333, 0.0, 0.3616], ["C", 0.6667, 0.1667, 0.3616], ["C", 0.8333, 0.5, 0.3616], ["C", 0.0, 0.8333, 0.3616], ["C", 0.0, 0.3333, 0.3616], ["H", 0.1667, 0.6667, 0.3384], ["H", 0.3333, 0.0, 0.3384], ["H", 0.1667, 0.1667, 0.3384], ["H", 0.3333, 0.5, 0.3384], ["H", 0.5, 0.8333, 0.3384], ["H", 0.5, 0.3333, 0.3384], ["H", 0.6667, 0.6667, 0.3384], ["H", 0.8333, 0.0, 0.3384], ["H", 0.6667, 0.1667, 0.3384], ["H", 0.8333, 0.5, 0.3384], ["H", 0.0, 0.8333, 0.3384], ["H", 0.0, 0.3333, 0.3384], ["Si", 0.001, 0.5013, 0.0008], ["Si", 0.1763, 0.8377, 0.0001], ["Si", 0.9956, 0.9912, 0.9992], ["Si", 0.1659, 0.3319, 0.9999], ["Si", 0.3343, 0.6678, 0.0015], ["Si", 0.336, 0.1639, 0.9995], ["Si", 0.5034, 0.4978, 0.002], ["Si", 0.6631, 0.8301, 0.0011], ["Si", 0.5035, 0.0048, 0.9994], ["Si", 0.6693, 0.3341, 0.0001], ["Si", 0.8345, 0.665, 0.0018], ["Si", 0.8253, 0.1602, 0.9985], ["C", 0.1677, 0.6673, 0.0141], ["C", 0.3372, 0.0015, 0.0145], ["C", 0.1649, 0.1636, 0.011], ["C", 0.3337, 0.4983, 0.0132], ["C", 0.4993, 0.8347, 0.0136], ["C", 0.499, 0.3299, 0.0143], ["C", 0.6687, 0.6666, 0.0147], ["C", 0.8331, 0.9979, 0.0129], ["C", 0.6678, 0.1673, 0.014], ["C", 0.8368, 0.5013, 0.0143], ["C", 0.0036, 0.8314, 0.0131], ["C", 0.9976, 0.33, 0.0121], ["Si", 0.1667, 0.6673, 0.0549], ["Si", 0.3347, 0.0006, 0.0548], ["Si", 0.1663, 0.1663, 0.0539], ["Si", 0.3331, 0.4993, 0.0547], ["Si", 0.4997, 0.834, 0.0547], ["Si", 0.4996, 0.3319, 0.0547], ["Si", 0.6672, 0.6668, 0.0553], ["Si", 0.8334, 0.9999, 0.0543], ["Si", 0.6666, 0.1666, 0.0545], ["Si", 0.8341, 0.5003, 0.055], ["Si", 0.0007, 0.8329, 0.0546], ["Si", 0.999, 0.3323, 0.0542], ["C", 0.1667, 0.5, 0.068], ["C", 0.3333, 0.8333, 0.068], ["C", 0.1667, 1.0, 0.068], ["C", 0.3333, 0.3333, 0.068], ["C", 0.5, 0.6667, 0.068], ["C", 0.5, 0.1667, 0.068], ["C", 0.6667, 0.5, 0.068], ["C", 0.8333, 0.8333, 0.068], ["C", 0.6667, 1.0, 0.068], ["C", 0.8333, 0.3333, 0.068], ["C", 0.0, 0.6667, 0.068], ["C", 0.0, 0.1667, 0.068], ["Si", 0.1667, 0.5, 0.109], ["Si", 0.3333, 0.8333, 0.109], ["Si", 0.1667, 1.0, 0.109], ["Si", 0.3333, 0.3333, 0.109], ["Si", 0.5, 0.6667, 0.109], ["Si", 0.5, 0.1667, 0.109], ["Si", 0.6667, 0.5, 0.109], ["Si", 0.8333, 0.8333, 0.109], ["Si", 0.6667, 1.0, 0.109], ["Si", 0.8333, 0.3333, 0.109], ["Si", 0.0, 0.6667, 0.109], ["Si", 0.0, 0.1667, 0.109], ["C", 0.1667, 0.6667, 0.1227], ["C", 0.3333, 0.0, 0.1227], ["C", 0.1667, 0.1667, 0.1227], ["C", 0.3333, 0.5, 0.1227], ["C", 0.5, 0.8333, 0.1227], ["C", 0.5, 0.3333, 0.1227], ["C", 0.6667, 0.6667, 0.1227], ["C", 0.8333, 0.0, 0.1227], ["C", 0.6667, 0.1667, 0.1227], ["C", 0.8333, 0.5, 0.1227], ["C", 0.0, 0.8333, 0.1227], ["C", 0.0, 0.3333, 0.1227], ["Si", 0.1667, 0.6667, 0.1635], ["Si", 0.3333, 0.0, 0.1635], ["Si", 0.1667, 0.1667, 0.1635], ["Si", 0.3333, 0.5, 0.1635], ["Si", 0.5, 0.8333, 0.1635], ["Si", 0.5, 0.3333, 0.1635], ["Si", 0.6667, 0.6667, 0.1635], ["Si", 0.8333, 0.0, 0.1635], ["Si", 0.6667, 0.1667, 0.1635], ["Si", 0.8333, 0.5, 0.1635], ["Si", 0.0, 0.8333, 0.1635], ["Si", 0.0, 0.3333, 0.1635], ["C", 1.0, 0.5, 0.177], ["C", 0.1667, 0.8333, 0.177], ["C", 0.0, 0.0, 0.177], ["C", 0.1667, 0.3333, 0.177], ["C", 0.3333, 0.6667, 0.177], ["C", 0.3333, 0.1667, 0.177], ["C", 0.5, 0.5, 0.177], ["C", 0.6667, 0.8333, 0.177], ["C", 0.5, 1.0, 0.177], ["C", 0.6667, 0.3333, 0.177], ["C", 0.8333, 0.6667, 0.177], ["C", 0.8333, 0.1667, 0.177], ["Si", 1.0, 0.5, 0.218], ["Si", 0.1667, 0.8333, 0.218], ["Si", 0.0, 0.0, 0.218], ["Si", 0.1667, 0.3333, 0.218], ["Si", 0.3333, 0.6667, 0.218], ["Si", 0.3333, 0.1667, 0.218], ["Si", 0.5, 0.5, 0.218], ["Si", 0.6667, 0.8333, 0.218], ["Si", 0.5, 1.0, 0.218], ["Si", 0.6667, 0.3333, 0.218], ["Si", 0.8333, 0.6667, 0.218], ["Si", 0.8333, 0.1667, 0.218], ["C", 0.1667, 0.6667, 0.2317], ["C", 0.3333, 0.0, 0.2317], ["C", 0.1667, 0.1667, 0.2317], ["C", 0.3333, 0.5, 0.2317], ["C", 0.5, 0.8333, 0.2317], ["C", 0.5, 0.3333, 0.2317], ["C", 0.6667, 0.6667, 0.2317], ["C", 0.8333, 0.0, 0.2317], ["C", 0.6667, 0.1667, 0.2317], ["C", 0.8333, 0.5, 0.2317], ["C", 0.0, 0.8333, 0.2317], ["C", 0.0, 0.3333, 0.2317], ["H", 0.1667, 0.6667, 0.2548], ["H", 0.3333, 0.0, 0.2548], ["H", 0.1667, 0.1667, 0.2548], ["H", 0.3333, 0.5, 0.2548], ["H", 0.5, 0.8333, 0.2548], ["H", 0.5, 0.3333, 0.2548], ["H", 0.6667, 0.6667, 0.2548], ["H", 0.8333, 0.0, 0.2548], ["H", 0.6667, 0.1667, 0.2548], ["H", 0.8333, 0.5, 0.2548], ["H", 0.0, 0.8333, 0.2548], ["H", 0.0, 0.3333, 0.2548], ["O", 0.6931, 0.2107, 0.9171], ["N", 0.994, 0.5056, 0.6297], ["Si", 0.8081, 0.583, 0.8422], ["O", 0.0611, 0.539, 0.8661], ["N", 0.5971, 0.0765, 0.6924], ["Si", 0.9931, 0.6727, 0.7868], ["Si", 0.247, 0.1578, 0.8366], ["O", 0.1702, 0.4791, 0.9188], ["N", 0.8983, 0.1126, 0.6746], ["O", 0.1573, 0.0262, 0.8132], ["Si", 0.9086, 0.8151, 0.9427], ["N", 0.307, 0.8543, 0.7183], ["O", 0.1925, 0.3818, 0.8027], ["O", 0.3402, 0.3631, 0.9189], ["Si", 0.7952, 0.1833, 0.6934], ["Si", 0.3525, 0.9951, 0.8781], ["La", 0.5223, 0.8485, 0.8066], ["Si", 0.3888, 0.2902, 0.6488], ["O", 0.0261, 0.5116, 0.9648], ["O", 0.9638, 0.9346, 0.6493], ["N", 0.0749, 0.1949, 0.6221], ["O", 0.6469, 0.821, 0.9665], ["N", 0.41, 0.4454, 0.7652], ["O", 0.3305, 0.1414, 0.964], ["O", 0.1924, 0.6605, 0.6764], ["N", 0.4558, 0.6004, 0.8178], ["Si", 0.6324, 0.8003, 0.9316], ["N", 0.1612, 0.8264, 0.7747], ["Si", 0.4867, 0.5047, 0.9057], ["N", 0.4689, 0.5822, 0.7113], ["O", 0.7518, 0.7662, 0.7357], ["N", 0.4729, 0.9804, 0.7584], ["Si", 0.817, 0.9387, 0.6598], ["O", 0.856, 0.2257, 0.7259], ["Si", 0.4201, 0.3015, 0.7518], ["O", 0.7078, 0.8884, 0.6315], ["O", 0.8834, 0.6485, 0.8759], ["O", 0.5218, 0.0459, 0.6313], ["O", 0.326, 0.9604, 0.6693], ["O", 0.3402, 0.011, 0.914], ["O", 0.4743, 0.4475, 0.6313], ["Si", 0.4991, 0.9562, 0.7205], ["O", 0.3154, 0.6519, 0.9658], ["Si", 0.9815, 0.0943, 0.8775], ["Si", 0.6495, 0.4763, 0.9515], ["Si", 0.4959, 0.1313, 0.7761], ["N", 0.1759, 0.8413, 0.8706], ["O", 0.9712, 0.9354, 0.8768], ["N", 0.3711, 0.1404, 0.8585], ["O", 0.3859, 0.2945, 0.7181], ["Si", 0.8348, 0.3542, 0.6409], ["N", 0.9765, 0.6555, 0.8243], ["O", 0.5265, 0.5026, 0.967], ["Si", 0.0146, 0.8144, 0.8851], ["Si", 0.6592, 0.0842, 0.9396], ["O", 0.0973, 0.3964, 0.6644], ["O", 0.2195, 0.4152, 0.7248], ["O", 0.4922, 0.2423, 0.6662], ["Si", 0.1746, 0.3217, 0.923], ["O", 0.0201, 0.8056, 0.9207], ["O", 0.8569, 0.6776, 0.6312], ["O", 0.0082, 0.9724, 0.764], ["O", 0.1195, 0.1836, 0.8527], ["Si", 0.0008, 0.803, 0.6481], ["Si", 0.5208, 0.2604, 0.8338], ["La", 0.8266, 0.385, 0.8881], ["Si", 0.3693, 0.4381, 0.8011], ["O", 0.6272, 0.4856, 0.9172], ["N", 0.5977, 0.8176, 0.8566], ["N", 0.6845, 0.3579, 0.9646], ["O", 0.9792, 0.5294, 0.7721], ["O", 0.7201, 0.8082, 0.6821], ["N", 0.4718, 0.5197, 0.8712], ["Si", 0.2155, 0.8155, 0.6865], ["Si", 0.3344, 0.3984, 0.702], ["O", 0.9787, 0.9547, 0.964], ["N", 0.3894, 0.3072, 0.8196], ["N", 0.0389, 0.1896, 0.9078], ["N", 0.5026, 0.0186, 0.9618], ["O", 0.5773, 0.8596, 0.7229], ["O", 0.5079, 0.9982, 0.8722], ["Si", 0.1474, 0.5517, 0.6495], ["O", 0.8179, 0.327, 0.6752], ["O", 0.1663, 0.3584, 0.9624], ["O", 0.823, 0.6626, 0.9642], ["N", 0.6359, 0.9447, 0.9165], ["Si", 0.365, 0.557, 0.7431], ["N", 0.3181, 0.6648, 0.7607], ["Si", 0.1242, 0.6918, 0.8469], ["O", 0.739, 0.881, 0.7857], ["Si", 0.8329, 0.8333, 0.7668], ["O", 0.8265, 0.2098, 0.6267], ["O", 0.6975, 0.3597, 0.6267], ["O", 0.3146, 0.1614, 0.6253], ["Si", 0.1536, 0.9868, 0.7789], ["O", 0.5621, 0.286, 0.7583], ["Si", 0.6396, 0.956, 0.8783], ["Si", 0.4905, 0.0873, 0.664], ["O", 0.8195, 0.0828, 0.8705], ["O", 0.0511, 0.7915, 0.681], ["O", 0.2926, 0.6277, 0.6294], ["Si", 0.1713, 0.5202, 0.9521], ["O", 0.8642, 0.7058, 0.7784], ["N", 0.5311, 0.1386, 0.8106], ["O", 0.7947, 0.136, 0.9636], ["O", 0.1408, 0.8338, 0.6284], ["La", 0.2368, 0.4802, 0.8513], ["Si", 0.6312, 0.7492, 0.7121], ["Si", 0.2924, 0.8096, 0.7545], ["O", 0.2065, 0.8605, 0.9648], ["La", 0.0243, 0.3586, 0.7605], ["O", 0.3101, 0.127, 0.766], ["Si", 0.0755, 0.2363, 0.6581], ["Si", 0.5706, 0.653, 0.8472], ["N", 0.2599, 0.2957, 0.6712], ["Si", 0.3441, 0.0069, 0.9488], ["O", 0.7239, 0.6686, 0.8357], ["O", 0.4993, 0.646, 0.9227], ["O", 0.2661, 0.7093, 0.8312], ["O", 0.7802, 0.8004, 0.9227], ["N", 0.6908, 0.3978, 0.8467]]}, "structure_after_r2scan": {"lattice_angstrom": [[9.228, 5.328, 0.0], [-9.228, 5.328, 0.0], [0.0, 0.0, 46.193]], "sites_fractional": [["Si", 0.0004, 0.5054, 0.5919], ["Si", 0.1622, 0.837, 0.5928], ["Si", 0.0125, 0.0339, 0.5945], ["Si", 0.1536, 0.315, 0.5921], ["Si", 0.3261, 0.6601, 0.5945], ["Si", 0.3317, 0.1656, 0.59], ["Si", 0.4939, 0.4898, 0.5961], ["Si", 0.6738, 0.8438, 0.5964], ["Si", 0.5024, 0.0087, 0.5957], ["Si", 0.6704, 0.339, 0.5914], ["Si", 0.8363, 0.6712, 0.5949], ["Si", 0.8322, 0.1761, 0.5919], ["C", 0.1673, 0.6715, 0.5796], ["C", 0.3336, 0.9986, 0.58], ["C", 0.1735, 0.1694, 0.575], ["C", 0.3293, 0.494, 0.5818], ["C", 0.4996, 0.8346, 0.5838], ["C", 0.5017, 0.334, 0.5792], ["C", 0.6637, 0.667, 0.5839], ["C", 0.8349, 0.0081, 0.5804], ["C", 0.6638, 0.1688, 0.5786], ["C", 0.8354, 0.5072, 0.5786], ["C", 0.9982, 0.8447, 0.5811], ["C", 0.0004, 0.3384, 0.5783], ["Si", 0.1667, 0.6673, 0.5388], ["Si", 0.3336, 0.9992, 0.5389], ["Si", 0.1672, 0.1663, 0.5365], ["Si", 0.3323, 0.4979, 0.5397], ["Si", 0.5, 0.8337, 0.5403], ["Si", 0.5005, 0.3338, 0.5385], ["Si", 0.6658, 0.6664, 0.5404], ["Si", 0.834, 0.0011, 0.5392], ["Si", 0.6656, 0.1664, 0.5385], ["Si", 0.834, 0.5016, 0.5384], ["Si", 0.9993, 0.8365, 0.5396], ["Si", 0.0004, 0.3344, 0.5383], ["C", 0.1667, 0.5, 0.5252], ["C", 0.3333, 0.8333, 0.5252], ["C", 0.1667, 1.0, 0.5252], ["C", 0.3333, 0.3333, 0.5252], ["C", 0.5, 0.6667, 0.5252], ["C", 0.5, 0.1667, 0.5252], ["C", 0.6667, 0.5, 0.5252], ["C", 0.8333, 0.8333, 0.5252], ["C", 0.6667, 1.0, 0.5252], ["C", 0.8333, 0.3333, 0.5252], ["C", 0.0, 0.6667, 0.5252], ["C", 0.0, 0.1667, 0.5252], ["Si", 0.1667, 0.5, 0.4842], ["Si", 0.3333, 0.8333, 0.4842], ["Si", 0.1667, 1.0, 0.4842], ["Si", 0.3333, 0.3333, 0.4842], ["Si", 0.5, 0.6667, 0.4842], ["Si", 0.5, 0.1667, 0.4842], ["Si", 0.6667, 0.5, 0.4842], ["Si", 0.8333, 0.8333, 0.4842], ["Si", 0.6667, 1.0, 0.4842], ["Si", 0.8333, 0.3333, 0.4842], ["Si", 0.0, 0.6667, 0.4842], ["Si", 0.0, 0.1667, 0.4842], ["C", 0.1667, 0.6667, 0.4706], ["C", 0.3333, 0.0, 0.4706], ["C", 0.1667, 0.1667, 0.4706], ["C", 0.3333, 0.5, 0.4706], ["C", 0.5, 0.8333, 0.4706], ["C", 0.5, 0.3333, 0.4706], ["C", 0.6667, 0.6667, 0.4706], ["C", 0.8333, 0.0, 0.4706], ["C", 0.6667, 0.1667, 0.4706], ["C", 0.8333, 0.5, 0.4706], ["C", 0.0, 0.8333, 0.4706], ["C", 0.0, 0.3333, 0.4706], ["Si", 0.1667, 0.6667, 0.4297], ["Si", 0.3333, 0.0, 0.4297], ["Si", 0.1667, 0.1667, 0.4297], ["Si", 0.3333, 0.5, 0.4297], ["Si", 0.5, 0.8333, 0.4297], ["Si", 0.5, 0.3333, 0.4297], ["Si", 0.6667, 0.6667, 0.4297], ["Si", 0.8333, 0.0, 0.4297], ["Si", 0.6667, 0.1667, 0.4297], ["Si", 0.8333, 0.5, 0.4297], ["Si", 0.0, 0.8333, 0.4297], ["Si", 0.0, 0.3333, 0.4297], ["C", 1.0, 0.5, 0.4162], ["C", 0.1667, 0.8333, 0.4162], ["C", 0.0, 0.0, 0.4162], ["C", 0.1667, 0.3333, 0.4162], ["C", 0.3333, 0.6667, 0.4162], ["C", 0.3333, 0.1667, 0.4162], ["C", 0.5, 0.5, 0.4162], ["C", 0.6667, 0.8333, 0.4162], ["C", 0.5, 1.0, 0.4162], ["C", 0.6667, 0.3333, 0.4162], ["C", 0.8333, 0.6667, 0.4162], ["C", 0.8333, 0.1667, 0.4162], ["Si", 1.0, 0.5, 0.3752], ["Si", 0.1667, 0.8333, 0.3752], ["Si", 0.0, 0.0, 0.3752], ["Si", 0.1667, 0.3333, 0.3752], ["Si", 0.3333, 0.6667, 0.3752], ["Si", 0.3333, 0.1667, 0.3752], ["Si", 0.5, 0.5, 0.3752], ["Si", 0.6667, 0.8333, 0.3752], ["Si", 0.5, 1.0, 0.3752], ["Si", 0.6667, 0.3333, 0.3752], ["Si", 0.8333, 0.6667, 0.3752], ["Si", 0.8333, 0.1667, 0.3752], ["C", 0.1667, 0.6667, 0.3616], ["C", 0.3333, 0.0, 0.3616], ["C", 0.1667, 0.1667, 0.3616], ["C", 0.3333, 0.5, 0.3616], ["C", 0.5, 0.8333, 0.3616], ["C", 0.5, 0.3333, 0.3616], ["C", 0.6667, 0.6667, 0.3616], ["C", 0.8333, 0.0, 0.3616], ["C", 0.6667, 0.1667, 0.3616], ["C", 0.8333, 0.5, 0.3616], ["C", 0.0, 0.8333, 0.3616], ["C", 0.0, 0.3333, 0.3616], ["H", 0.1667, 0.6667, 0.3384], ["H", 0.3333, 0.0, 0.3384], ["H", 0.1667, 0.1667, 0.3384], ["H", 0.3333, 0.5, 0.3384], ["H", 0.5, 0.8333, 0.3384], ["H", 0.5, 0.3333, 0.3384], ["H", 0.6667, 0.6667, 0.3384], ["H", 0.8333, 0.0, 0.3384], ["H", 0.6667, 0.1667, 0.3384], ["H", 0.8333, 0.5, 0.3384], ["H", 0.0, 0.8333, 0.3384], ["H", 0.0, 0.3333, 0.3384], ["Si", 1.0, 0.4989, 0.0004], ["Si", 0.1745, 0.8354, 0.9999], ["Si", 0.994, 0.9887, 0.9988], ["Si", 0.1645, 0.329, 0.9998], ["Si", 0.3325, 0.6649, 0.0009], ["Si", 0.3346, 0.1615, 0.9992], ["Si", 0.5021, 0.4957, 0.0018], ["Si", 0.6615, 0.8274, 0.0008], ["Si", 0.5018, 0.002, 0.9991], ["Si", 0.6685, 0.3324, 0.9997], ["Si", 0.833, 0.6629, 0.0016], ["Si", 0.8234, 0.1576, 0.9981], ["C", 0.1666, 0.6655, 0.0139], ["C", 0.3357, 0.9994, 0.0145], ["C", 0.1636, 0.1612, 0.0109], ["C", 0.3326, 0.4961, 0.0131], ["C", 0.4978, 0.832, 0.0134], ["C", 0.4975, 0.3278, 0.0141], ["C", 0.6674, 0.6647, 0.0146], ["C", 0.8317, 0.9957, 0.0127], ["C", 0.6665, 0.1652, 0.0138], ["C", 0.836, 0.4994, 0.0141], ["C", 0.0022, 0.8293, 0.0131], ["C", 0.9962, 0.3276, 0.012], ["Si", 0.1665, 0.667, 0.0546], ["Si", 0.3345, 0.0003, 0.0546], ["Si", 0.166, 0.1657, 0.0537], ["Si", 0.3331, 0.499, 0.0545], ["Si", 0.4992, 0.8335, 0.0544], ["Si", 0.4992, 0.3314, 0.0545], ["Si", 0.667, 0.6665, 0.055], ["Si", 0.8331, 0.9995, 0.054], ["Si", 0.6663, 0.1663, 0.0543], ["Si", 0.8342, 0.5, 0.0547], ["Si", 0.0005, 0.8324, 0.0544], ["Si", 0.9985, 0.3317, 0.0539], ["C", 0.1667, 0.5, 0.068], ["C", 0.3333, 0.8333, 0.068], ["C", 0.1667, 1.0, 0.068], ["C", 0.3333, 0.3333, 0.068], ["C", 0.5, 0.6667, 0.068], ["C", 0.5, 0.1667, 0.068], ["C", 0.6667, 0.5, 0.068], ["C", 0.8333, 0.8333, 0.068], ["C", 0.6667, 1.0, 0.068], ["C", 0.8333, 0.3333, 0.068], ["C", 0.0, 0.6667, 0.068], ["C", 0.0, 0.1667, 0.068], ["Si", 0.1667, 0.5, 0.109], ["Si", 0.3333, 0.8333, 0.109], ["Si", 0.1667, 1.0, 0.109], ["Si", 0.3333, 0.3333, 0.109], ["Si", 0.5, 0.6667, 0.109], ["Si", 0.5, 0.1667, 0.109], ["Si", 0.6667, 0.5, 0.109], ["Si", 0.8333, 0.8333, 0.109], ["Si", 0.6667, 1.0, 0.109], ["Si", 0.8333, 0.3333, 0.109], ["Si", 0.0, 0.6667, 0.109], ["Si", 0.0, 0.1667, 0.109], ["C", 0.1667, 0.6667, 0.1227], ["C", 0.3333, 0.0, 0.1227], ["C", 0.1667, 0.1667, 0.1227], ["C", 0.3333, 0.5, 0.1227], ["C", 0.5, 0.8333, 0.1227], ["C", 0.5, 0.3333, 0.1227], ["C", 0.6667, 0.6667, 0.1227], ["C", 0.8333, 0.0, 0.1227], ["C", 0.6667, 0.1667, 0.1227], ["C", 0.8333, 0.5, 0.1227], ["C", 0.0, 0.8333, 0.1227], ["C", 0.0, 0.3333, 0.1227], ["Si", 0.1667, 0.6667, 0.1635], ["Si", 0.3333, 0.0, 0.1635], ["Si", 0.1667, 0.1667, 0.1635], ["Si", 0.3333, 0.5, 0.1635], ["Si", 0.5, 0.8333, 0.1635], ["Si", 0.5, 0.3333, 0.1635], ["Si", 0.6667, 0.6667, 0.1635], ["Si", 0.8333, 0.0, 0.1635], ["Si", 0.6667, 0.1667, 0.1635], ["Si", 0.8333, 0.5, 0.1635], ["Si", 0.0, 0.8333, 0.1635], ["Si", 0.0, 0.3333, 0.1635], ["C", 1.0, 0.5, 0.177], ["C", 0.1667, 0.8333, 0.177], ["C", 0.0, 0.0, 0.177], ["C", 0.1667, 0.3333, 0.177], ["C", 0.3333, 0.6667, 0.177], ["C", 0.3333, 0.1667, 0.177], ["C", 0.5, 0.5, 0.177], ["C", 0.6667, 0.8333, 0.177], ["C", 0.5, 1.0, 0.177], ["C", 0.6667, 0.3333, 0.177], ["C", 0.8333, 0.6667, 0.177], ["C", 0.8333, 0.1667, 0.177], ["Si", 1.0, 0.5, 0.218], ["Si", 0.1667, 0.8333, 0.218], ["Si", 0.0, 0.0, 0.218], ["Si", 0.1667, 0.3333, 0.218], ["Si", 0.3333, 0.6667, 0.218], ["Si", 0.3333, 0.1667, 0.218], ["Si", 0.5, 0.5, 0.218], ["Si", 0.6667, 0.8333, 0.218], ["Si", 0.5, 1.0, 0.218], ["Si", 0.6667, 0.3333, 0.218], ["Si", 0.8333, 0.6667, 0.218], ["Si", 0.8333, 0.1667, 0.218], ["C", 0.1667, 0.6667, 0.2317], ["C", 0.3333, 0.0, 0.2317], ["C", 0.1667, 0.1667, 0.2317], ["C", 0.3333, 0.5, 0.2317], ["C", 0.5, 0.8333, 0.2317], ["C", 0.5, 0.3333, 0.2317], ["C", 0.6667, 0.6667, 0.2317], ["C", 0.8333, 0.0, 0.2317], ["C", 0.6667, 0.1667, 0.2317], ["C", 0.8333, 0.5, 0.2317], ["C", 0.0, 0.8333, 0.2317], ["C", 0.0, 0.3333, 0.2317], ["H", 0.1667, 0.6667, 0.2548], ["H", 0.3333, 0.0, 0.2548], ["H", 0.1667, 0.1667, 0.2548], ["H", 0.3333, 0.5, 0.2548], ["H", 0.5, 0.8333, 0.2548], ["H", 0.5, 0.3333, 0.2548], ["H", 0.6667, 0.6667, 0.2548], ["H", 0.8333, 0.0, 0.2548], ["H", 0.6667, 0.1667, 0.2548], ["H", 0.8333, 0.5, 0.2548], ["H", 0.0, 0.8333, 0.2548], ["H", 0.0, 0.3333, 0.2548], ["O", 0.6839, 0.2021, 0.9168], ["N", 0.9911, 0.5003, 0.6296], ["Si", 0.8038, 0.5735, 0.8419], ["O", 0.0558, 0.5266, 0.8658], ["N", 0.5926, 0.066, 0.6919], ["Si", 0.9878, 0.6617, 0.7867], ["Si", 0.2405, 0.1461, 0.8364], ["O", 0.1667, 0.4697, 0.9183], ["N", 0.8938, 0.1047, 0.6738], ["O", 0.1488, 0.0141, 0.8132], ["Si", 0.9064, 0.8114, 0.9424], ["N", 0.3031, 0.8461, 0.718], ["O", 0.1872, 0.3723, 0.8029], ["O", 0.338, 0.3567, 0.9187], ["Si", 0.7906, 0.1737, 0.6933], ["Si", 0.3472, 0.9842, 0.8779], ["La", 0.5119, 0.8347, 0.8068], ["Si", 0.3865, 0.2837, 0.6487], ["O", 0.0242, 0.5062, 0.9643], ["O", 0.9592, 0.927, 0.6488], ["N", 0.0736, 0.1887, 0.6216], ["O", 0.6421, 0.8144, 0.9663], ["N", 0.402, 0.4329, 0.7649], ["O", 0.3292, 0.1382, 0.9637], ["O", 0.1879, 0.6518, 0.6765], ["N", 0.4512, 0.5893, 0.8179], ["Si", 0.629, 0.7943, 0.9314], ["N", 0.1542, 0.8156, 0.7743], ["Si", 0.4848, 0.4985, 0.9055], ["N", 0.4634, 0.5719, 0.711], ["O", 0.7469, 0.7529, 0.735], ["N", 0.4678, 0.9703, 0.7581], ["Si", 0.8119, 0.9297, 0.6597], ["O", 0.8507, 0.2142, 0.7257], ["Si", 0.4073, 0.2853, 0.7518], ["O", 0.7043, 0.8812, 0.6312], ["O", 0.8795, 0.6388, 0.8756], ["O", 0.5188, 0.0403, 0.6309], ["O", 0.3218, 0.9508, 0.6687], ["O", 0.3355, 0.0025, 0.9138], ["O", 0.4715, 0.4412, 0.631], ["Si", 0.4952, 0.9461, 0.7203], ["O", 0.3116, 0.6459, 0.9652], ["Si", 0.9781, 0.0842, 0.8777], ["Si", 0.6479, 0.4727, 0.9514], ["Si", 0.4961, 0.1211, 0.7762], ["N", 0.1709, 0.8294, 0.8705], ["O", 0.9666, 0.9249, 0.8765], ["N", 0.3652, 0.128, 0.8579], ["O", 0.3781, 0.2819, 0.7178], ["Si", 0.8324, 0.3486, 0.641], ["N", 0.9718, 0.6445, 0.824], ["O", 0.525, 0.4989, 0.9668], ["Si", 0.0105, 0.8043, 0.885], ["Si", 0.6549, 0.0777, 0.9394], ["O", 0.0943, 0.3883, 0.6635], ["O", 0.2136, 0.4041, 0.7243], ["O", 0.4887, 0.2338, 0.6658], ["Si", 0.1717, 0.3123, 0.9231], ["O", 0.0161, 0.7983, 0.9206], ["O", 0.855, 0.6716, 0.6307], ["O", 0.9964, 0.9564, 0.7642], ["O", 0.1138, 0.1735, 0.8527], ["Si", 0.9979, 0.7966, 0.6478], ["Si", 0.5151, 0.2511, 0.8337], ["La", 0.8188, 0.3721, 0.8868], ["Si", 0.3638, 0.4274, 0.801], ["O", 0.6261, 0.4822, 0.9172], ["N", 0.5932, 0.8076, 0.8566], ["N", 0.6835, 0.3546, 0.9642], ["O", 0.9739, 0.5196, 0.7715], ["O", 0.7139, 0.7983, 0.6816], ["N", 0.471, 0.5093, 0.8708], ["Si", 0.2115, 0.8074, 0.6864], ["Si", 0.3296, 0.3882, 0.7018], ["O", 0.9763, 0.951, 0.9637], ["N", 0.3824, 0.295, 0.8193], ["N", 0.0366, 0.1768, 0.9084], ["N", 0.4992, 0.0138, 0.9615], ["O", 0.5736, 0.85, 0.7225], ["O", 0.5022, 0.9869, 0.8719], ["Si", 0.1438, 0.5447, 0.6494], ["O", 0.8132, 0.3178, 0.6751], ["O", 0.1639, 0.3526, 0.9623], ["O", 0.8214, 0.6593, 0.9639], ["N", 0.6318, 0.9379, 0.9164], ["Si", 0.3587, 0.5453, 0.7429], ["N", 0.3101, 0.653, 0.76], ["Si", 0.1182, 0.6798, 0.8467], ["O", 0.7238, 0.8591, 0.785], ["Si", 0.8231, 0.816, 0.7667], ["O", 0.8261, 0.2063, 0.6263], ["O", 0.696, 0.3548, 0.6266], ["O", 0.3125, 0.1567, 0.6248], ["Si", 0.144, 0.9745, 0.7789], ["O", 0.5511, 0.2718, 0.7581], ["Si", 0.6351, 0.9464, 0.8781], ["Si", 0.4862, 0.0784, 0.6638], ["O", 0.8165, 0.0737, 0.8705], ["O", 0.0472, 0.783, 0.6805], ["O", 0.2886, 0.6224, 0.6291], ["Si", 0.1685, 0.5133, 0.9515], ["O", 0.8555, 0.6893, 0.778], ["N", 0.5303, 0.1309, 0.8105], ["O", 0.7913, 0.1314, 0.9633], ["O", 0.1379, 0.8296, 0.6279], ["La", 0.2353, 0.4706, 0.8518], ["Si", 0.6259, 0.738, 0.7119], ["Si", 0.2856, 0.7986, 0.7542], ["O", 0.2042, 0.8574, 0.9647], ["La", 0.0207, 0.3498, 0.7611], ["O", 0.2935, 0.115, 0.765], ["Si", 0.0717, 0.2277, 0.6578], ["Si", 0.5683, 0.6434, 0.847], ["N", 0.2564, 0.2876, 0.6706], ["Si", 0.3414, 0.0026, 0.9486], ["O", 0.7207, 0.6593, 0.835], ["O", 0.4966, 0.6402, 0.9221], ["O", 0.2593, 0.6974, 0.8306], ["O", 0.7775, 0.7958, 0.9225], ["N", 0.6862, 0.3881, 0.8462]]}, "definitions": "The barrier for holes is the channel's valence edge less the insulator's, and that for electrons is the insulator's conduction edge less the channel's. By our own rule, the glass's valence edge passes over one filled level for every 20 anions, which in oxides usually puts it 0.2 to 0.7 eV under the highest, and with nitrogen can put it further. Its conduction edge passes over up to as many empty levels that are spread over fewer than ten atoms.", "run_times": ["r²SCAN and HSE06 on the channel's crystal (8 atoms): 8 s on 16 vCPUs (Intel Xeon).", "melt, quench and vibrations of the glass with PET-MAD, 6 runs (116 atoms): 2,713 to 3,152 s each on 4 vCPUs (AMD EPYC).", "r²SCAN relaxation of the glass in the DFT code, 6 runs (116 atoms): 167 to 418 s each on 16 vCPUs (AMD EPYC, Intel Xeon).", "levels of the glass in the DFT code, once with HSE06 and twice with dielectric-dependent PBE0, 6 runs (116 atoms): 195 to 285 s each on 16 vCPUs (AMD EPYC).", "melt and quench of the insulator on the channel with PET-MAD, 10 runs (289 atoms): 888 to 1,805 s each on 16 vCPUs (AMD EPYC, Intel Xeon).", "r²SCAN relaxation of the stack in the DFT code, 10 runs (385 atoms): 167 to 795 s each on 16 vCPUs (AMD EPYC, Intel Xeon)."]}